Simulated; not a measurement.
{"formula": "Ga7AlSb8", "space_group": "F-43m", "property": "point defect", "of": {"defect": "Si on Al's site"}, "method": {"name": "r²SCAN+rVV10 supercell at one k-point, searched from several starting structures in PBEsol, corrected for its size, and set against HSE06's band edges, with the energies of the states that are stable or nearly so from a larger supercell of 128 atoms", "program": "VASP 6.6.1, with our DFT code for the band edges and the permittivity, and pydefect 0.10.1 for the correction", "known_error": "Twenty donors' levels were 0.15 eV from measured ones on average, but the seven deeper than 0.1 eV were 0.4 off and the worst 1.4; formation energies were 0.5 eV off for Schottky and Frenkel pairs, nearly all in halides, and a like calculation of neutral oxygen vacancies was 0.8 eV off; those tests had no larger supercell."}, "notes": ["Charges from +1 to −1 were calculated, in a supercell of 64 atoms whose images lie 12.2 Å apart. There, at one mean-value k-point, away from Γ, VASP relaxed ten defect structures with PBEsol, and then, with r²SCAN+rVV10, the best at each charge that the defect held. A relaxation stops, often at its first step in the second functional, once it is predicted to gain under 4 meV more in the first or 8 meV in the second, and that gain is counted. One that runs out of steps may have up to 50 meV left. The size correction (after Kumagai and Oba) uses a static permittivity of 15.6.", "Only the nearest neighbours are listed, so longer bonds may be left out.", "The remaining notes are on the crystal's structure and ground state.", "Without spin–orbit coupling, a narrow gap in r²SCAN+rVV10 of a compound of Sb, Te, Hg or Tl can be too wide as well as too narrow.", "With spin–orbit coupling a gap in r²SCAN+rVV10 is usually too narrow, so it needn't be nearer the real one than the gap without."], "structure": {"cell": {"a": 12.222}, "sites": [["Ga", "4a", 0, 0, 0], ["Ga", "24g", 0.0002, 0.25, 0.25], ["Al", "4b", 0.5, 0.5, 0.5], ["Sb", "16e", 0.3746, 0.3746, 0.3746], ["Sb", "16e", 0.875, 0.875, 0.875]], "relaxed_in": "r²SCAN+rVV10", "starting_structure": "an ordered model of a disordered alloy, made by putting other elements into a structure from the Materials Project or the Crystallography Open Database and relaxing it with the learned potential PET-OMat"}, "values": {"host_band_gap_eV": 0.93, "stable_charges": [1, 0], "transition_levels": [{"charges": "+1/0", "above_valence_band_eV": 0.92, "below_conduction_band_eV": 0.01, "kind": "shallow donor"}], "formation_energy_with_fermi_level_at_valence_band_top_eV": {"+1": 0.27, "0": 1.19, "-1": 2.59}, "formation_energy_with_fermi_level_in_mid_gap_eV": 0.73, "growth_for_these_energies": {"favours_the_defect": "most", "chemical_potentials_from_elements_at_0_K_eV": {"Si": 0.0, "Al": -0.47}, "in_equilibrium_with": ["elemental Sb", "elemental Si", "solid AlSb from the Materials Project"]}}, "ground_state": {"method": "r²SCAN+rVV10", "program": "our DFT code", "energy_above_hull_meV_per_atom": 1, "magnetic_order": "none"}, "notes_on_the_results": {"notes": ["Aligned by the mean electrostatic potential, HSE06's valence-band top lies 0.15 eV below r²SCAN+rVV10's, and its conduction-band bottom 0.22 eV above r²SCAN+rVV10's, whose gap is 0.56 eV with the supercell's settings. These values leave out spin–orbit coupling, which narrows the ground state's gap by 0.21 eV. Unless it is said below, a deep level stays put while those edges move, so its depth changes by that edge's shift.", "With r²SCAN+rVV10, VASP also relaxed the states that are stable or nearly so in a larger supercell, of 128 atoms whose images lie 17.3 Å apart, and corrected them likewise. That changed their energies by +0.02 eV at +1. The results include those changes, while the structures and any other state's energy are the first cell's. Counting from the valence-band top, the first cell alone gave (+1/0) shallow, under 0.01 eV from the conduction-band bottom by a hydrogen-like model.", "The level (+1/0) is shallow: no deeper state of its electron was found by a search that began in PBEsol, and a hydrogen-like model with a calculated band mass of 0.11 free-electron masses binds it by under 0.01 eV. No negative state was found to be stable in the gap (though the crossing (+1/−1) lies only 0.23 eV inside the conduction band).", "At a charge of +1, it has 4 Sb at 2.62 Å, where Al had 4 Sb at 2.65 Å.", "At a charge of −1 it or the atoms near it can rearrange, but the best such structure that was found misses being stable by 0.48 eV where it comes nearest: it has 3 Sb at 2.62 Å and 3 Ga at 3.14 Å, where Al had 4 Sb at 2.65 Å (of which 1 Sb is now 3.96 Å away), and lies 1.7 Å off the site.", "These energies put the crystal 1 meV per atom above its competing phases of other formulas, which is within the functional's error, so it is taken as level with them, which narrows the chemical potentials' range or fixes them.", "At a charge of −1 the extra electrons spread widely from each of the search's usual starting structures that settled in PBEsol, whose conduction band lies too low. So three distorted starting structures were relaxed again at a k-point where that band lies 0.77 eV higher. The lowest structure that kept those electrons localised was relaxed in r²SCAN+rVV10 at the usual k-point, and kept them there too."]}, "run_times": {"this_property": ["Our DFT code, r²SCAN single point, 2 runs (16 atoms): 11 s (3×3×3 k-mesh) and 19 s (5×5×5 k-mesh) on 4 vCPUs (AMD EPYC).", "Our DFT code, r²SCAN single point with band energies (16 atoms, 4×4×4 k-mesh, bands at 32 k-points): 13 s on 16 vCPUs (AMD EPYC).", "Our DFT code, r²SCAN single point with band energies, 3 runs (16 atoms, 4×4×4 k-mesh): from 15 s (bands at 4 k-points) to 25 s (bands at 11 k-points) on 4 vCPUs (AMD EPYC), summing to 61 s.", "Our DFT code, HSE06 single point with band energies (16 atoms, 4×4×4 k-mesh, bands at 1 k-point): 1.8 min on 16 vCPUs (AMD EPYC).", "Our DFT code, r²SCAN DFPT Γ-point phonons, permittivity and Born charges with their ground state (16 atoms, 5×5×5 k-mesh, further k-points of its own for the field's response): 2.7 min on 16 vCPUs (AMD EPYC).", "pydefect, finite-size charge corrections, 11 runs: 2 to 3 s each on 4 vCPUs, summing to 31 s.", "Its runs, timed or not, include those on the perfect crystal, and any on an element, but not those behind its hull of competing phases."]}}